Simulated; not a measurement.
{"formula": "Cs2Ag2TiSe4", "space_group": "C222", "property": "effective masses", "method": {"name": "r²SCAN+rVV10 without spin–orbit coupling or phonons, as the bare bands' conductivity masses, averaged over each edge's carriers at 300 K", "program": "The DFT code and BoltzTraP2 26.3.1", "known_error": "In our tests against HSE06 with spin–orbit coupling, r²SCAN's mean masses were 8% off for the electrons of 12 semiconductors and 13% off for the holes of nine, which were mostly too light."}, "notes": ["A carrier's mass is the harmonic mean over directions.", "The distance to the next band is the least at one k-point, among the states within 0.1 eV of the edge.", "Coordinates of k are in the reciprocal axes of the conventional cell.", "The remaining notes are on the crystal's structure and ground state.", "r²SCAN+rVV10 puts Cu's and Ag's filled d levels too high, so such a compound's gap is typically 0.6 to 1.1 eV too narrow, and can close."], "structure": {"cell": {"a": 6.208, "b": 14.115, "c": 6.177}, "sites": [["Cs", "4k", 0.25, 0.25, 0.2724], ["Ag", "2a", 0, 0, 0], ["Ag", "2c", 0.5, 0, 0.5], ["Ti", "2b", 0, 0.5, 0], ["Se", "8l", 0.2221, 0.3968, 0.7797]], "relaxed_in": "r²SCAN+rVV10", "starting_structure": "a calculated one, made by putting other elements into a structure from the Materials Project or the Crystallography Open Database and relaxing it with the learned potential PET-OMat"}, "values": {"electron_mass_mₑ": 0.9, "electron_masses_by_direction_mₑ": {"along a": 0.72, "along b": 0.94, "along c": 1.1}, "electron_density_of_states_mass_mₑ": 0.86, "effective_density_of_conduction_states_at_300_K_per_cm3": 2e+19, "conduction_bottom_at": "zone-boundary point k = (0, 1, 0)", "distance_to_the_next_conduction_band_eV": 0.34, "hole_mass_mₑ": 0.81, "hole_masses_by_direction_mₑ": {"along a": 0.51, "along c": 0.59, "along b": 50}, "hole_density_of_states_mass_mₑ": 2.1, "effective_density_of_valence_states_at_300_K_per_cm3": 7.6e+19, "valence_top_at": "near k = (0.48, 0.15, 0.5)", "distance_to_the_next_valence_band_eV": 0.23}, "ground_state": {"method": "r²SCAN+rVV10", "program": "dft", "energy_above_hull_meV_per_atom": 0, "magnetic_order": "none"}, "run_times": {"this_property": ["r²SCAN+rVV10 single point with band energies, 3 runs (9 atoms, 36 k-points): from 17 s (bands at 1 k-point) to 50 s (bands at 42 k-points) on 4 vCPUs (Intel Xeon), summing to 95 s.", "r²SCAN+rVV10 single point with band energies, 4 runs (9 atoms, 36 k-points): from 15 s to 18 s (both of those: bands at 320 k-points) on 16 vCPUs (AMD EPYC), summing to 69 s.", "BoltzTraP2, band interpolation and Boltzmann transport (9 atoms, 6 bands, 502 irreducible k-points): 15 s on 4 vCPUs (AMD EPYC).", "Together these used 26 vCPU-minutes."]}}